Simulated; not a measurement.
{"formula": "Ge2Sb2Te5", "space_group": "P-3m1", "property": "Seebeck coefficient against doping and temperature", "of": {"carriers": "holes"}, "method": {"name": "Boltzmann equation at a constant relaxation time, on HSE06's bands with spin–orbit coupling, as our own script fitted them to its levels and r²SCAN's", "program": "The DFT code and BoltzTraP2 26.3.1", "known_error": "In our tests on five undoped semimetals at 300 K, it had the wrong sign in two, and missed the measured coefficients by 8 to 79 μV/K, while it gave another, Fe₂VAl, a false gap of about 1 eV. In later tests with the DFT code on ScAs and WSi₂, whose bands overlap by over 1 eV, it had the right signs, and missed their small coefficients by up to 7 μV/K. In our tests on 16 doped crystals with gaps under 1 eV in r²SCAN, it missed 66 measured coefficients by 20 μV/K in the median, and nine in ten by under 70. Our checks add no k-points between the lines that a note describes, so a value can occasionally be off by several times what they show, above all where many bands cross near an edge, as in a supercell."}, "notes": ["The undoped values hang on the gap, and the coefficient above all on the assumption that electrons and holes have the same relaxation time. At 300 K they hold only for a perfect crystal, since a real one's defects can outnumber so few carriers.", "Each mass is that of one parabolic band with as many holes and the same conductivity or Seebeck coefficient. Those are of the holes alone, and count the undoped crystal's own among them.", "The values without an axis are for grains of all orientations side by side.", "While one sign of carrier conducts, the coefficient depends on how the relaxation time changes with energy, and not on its length. The second set of values has scattering in proportion to the density of states, which in doped crystals missed measurements by more, nearly always falling short, and sometimes had the wrong sign.", "Doping only moves the Fermi level in the static crystal's bands, which is crude at 10²¹ per cm³. Phonon drag and polarons are left out, and whether the crystal can be so doped or so heated isn't calculated.", "The remaining notes are on the crystal's structure and ground state.", "A crystal with this formula and space group has been made, but this one began from another, predicted structure, and needn't have the same arrangement of atoms.", "Without spin–orbit coupling, a narrow gap in r²SCAN+rVV10 of a compound of Sb, Te, Hg or Tl can be too wide as well as too narrow.", "With spin–orbit coupling a gap in r²SCAN+rVV10 is usually too narrow, so it needn't be nearer the real one than the gap without."], "structure": {"cell": {"a": 4.246, "c": 17.214}, "sites": [["Ge", "2d", "1/3", "2/3", 0.0993], ["Sb", "2c", 0, 0, 0.3134], ["Te", "1a", 0, 0, 0], ["Te", "2d", "1/3", "2/3", 0.4126], ["Te", "2d", "1/3", "2/3", 0.8038]], "relaxed_in": "r²SCAN+rVV10", "starting_structure": "a calculated one from the Materials Project"}, "values": {"net_doping_per_cm3": [1e+18, 1e+19, 1e+20, 1e+21], "seebeck_coefficient_microvolt_per_K": {"300 K": [261, 149, 118, 33], "600 K": [268, 311, 190, 63], "900 K": [97, 249, 241, 95]}, "seebeck_coefficient_with_scattering_by_density_of_states_microvolt_per_K": {"300 K": [154, 17, 5, -1], "600 K": [166, 115, 27, -1], "900 K": [55, 108, 66, 7]}, "seebeck_coefficient_by_axis_microvolt_per_K": {"a": {"300 K": [260, 145, 108, 30], "600 K": [250, 295, 177, 58], "900 K": [75, 228, 228, 90]}, "c": {"300 K": [286, 266, 185, 42], "600 K": [462, 448, 258, 75], "900 K": [241, 369, 295, 108]}}, "conductivity_over_relaxation_time_1e18_per_ohm_m_s": {"300 K": [0.25, 1.7, 14, 87], "600 K": [0.29, 1.4, 12, 77], "900 K": [1.3, 1.8, 10, 67]}, "conductivity_over_relaxation_time_by_axis_1e18_per_ohm_m_s": {"a": {"300 K": [0.36, 2.5, 18, 96], "600 K": [0.4, 1.9, 15, 85], "900 K": [1.8, 2.3, 12, 75]}, "c": {"300 K": [0.026, 0.19, 5.3, 70], "600 K": [0.074, 0.44, 5.9, 61], "900 K": [0.53, 0.8, 5.8, 52]}}, "undoped_seebeck_coefficient_microvolt_per_K": {"300 K": 126, "600 K": 111, "900 K": 72}, "undoped_seebeck_coefficient_with_scattering_by_density_of_states_microvolt_per_K": {"300 K": 210, "600 K": 103, "900 K": 46}, "undoped_seebeck_coefficient_by_axis_microvolt_per_K": {"a": {"300 K": 127, "600 K": 94, "900 K": 51}, "c": {"300 K": 87, "600 K": 321, "900 K": 215}}, "undoped_conductivity_over_relaxation_time_1e18_per_ohm_m_s": {"300 K": 0.0055, "600 K": 0.24, "900 K": 1.3}, "undoped_conductivity_over_relaxation_time_by_axis_1e18_per_ohm_m_s": {"a": {"300 K": 0.0079, "600 K": 0.33, "900 K": 1.7}, "c": {"300 K": 0.00063, "600 K": 0.054, "900 K": 0.51}}, "undoped_carriers_of_each_sign_per_cm3": {"300 K": 1.3e+16, "600 K": 9.3e+17, "900 K": 6.8e+18}, "fermi_level_below_the_valence_band_top_eV": {"300 K": [0.0, 0.08, 0.21, 0.4], "600 K": [-0.09, 0.01, 0.16, 0.38], "900 K": [-0.12, -0.07, 0.1, 0.36]}, "conductivity_mass_in_electron_masses": {"300 K": [0.11, 0.16, 0.21, 0.32], "600 K": [0.19, 0.2, 0.23, 0.37], "900 K": [0.25, 0.26, 0.28, 0.42]}, "seebeck_mass_in_electron_masses": {"300 K": [0.16, 0.28, 0.95, 1.1], "600 K": [0.49, 0.58, 0.95, 1.1], "900 K": [0.84, 0.86, 1.0, 1.1]}, "highest_power_factor_over_relaxation_time_1e10_W_per_m_K2_s": {"300 K": 21, "600 K": 52, "900 K": 77}, "doping_at_that_power_factor_per_cm3": {"300 K": 2e+20, "600 K": 3e+20, "900 K": 4e+20}, "seebeck_coefficient_at_that_power_factor_microvolt_per_K": {"300 K": 97, "600 K": 136, "900 K": 156}, "with_a_coefficient_of_at_least_100_microvolt_per_K": {"highest_power_factor_over_relaxation_time_1e10_W_per_m_K2_s": {"300 K": 21}, "doping_at_that_power_factor_per_cm3": {"300 K": 2e+20}, "seebeck_coefficient_at_that_power_factor_microvolt_per_K": {"300 K": 100}}, "gap_of_these_bands_eV": 0.25}, "ground_state": {"method": "r²SCAN+rVV10", "program": "dft", "energy_above_hull_meV_per_atom": 17, "magnetic_order": "none"}, "notes_on_the_results": {"notes": ["The bands are r²SCAN's, corrected by a fit to HSE06's own levels at 46 k-points. Near the edges the fit misses a point that is left out of it by about 9 meV, on average.", "The bands have a gap of 0.25 eV, against a gap of 0.04 eV in r²SCAN with spin–orbit coupling. HSE06 was made self-consistent on a thin k-mesh, which can widen a narrow gap by about 0.05 eV.", "The sums count the calculated bands' states within 1.2 eV of the band edges, with BoltzTraP2's limit on the Fermi function's argument (fd._FD_XMAX) set to 60. For the second set, our script finds the mean squared velocity at each energy in bins of 0.005 meV, on up to eight randomly shifted k-meshes.", "BoltzTraP2 interpolated the bands from 1,547 k-points that symmetry leaves distinct, and misses further points near the edges by about 1 meV. The crystal's lattice planes lie up to 17.2 Å apart, so each k-point near a band edge was put on a line of 16 across the zone, at right angles to those planes. As a check, the sums were repeated with lines of half as many, and with a Fourier series that is smoother from one line to the next, and on a coarser mesh of the interpolated bands, each time with other random shifts. That changes the given tables of Seebeck coefficients and conductivities by 5% or less, with a coefficient's size taken as at least 86 μV/K and at most 500.", "The undoped crystal's own electrons and holes change the coefficient by 10 μV/K or more up to 10¹⁸ per cm³ at 600 K and up to 10¹⁹ at 900 K, and the second set's often at heavier doping and lower temperature too. Those values hang on the gap, and on giving electrons and holes the same relaxation time.", "The highest power factor is sought among the dopings of 10¹⁷ to 10²¹ per cm³ that give the coefficient the carriers' own sign, and leave the Fermi level within 0.5 eV of the gap. At 300 K its coefficient is under 100 μV/K in size, so the carriers' own conduction of heat would leave a poor thermoelectric."]}, "run_times": {"this_property": ["r²SCAN single point, 2 runs (9 atoms): 8 s (36 k-points) and 10 s (225 k-points) on 4 vCPUs (AMD EPYC).", "r²SCAN single point with band energies (9 atoms, 144 k-points, bands at 95 k-points): 9 s on 16 vCPUs (AMD EPYC).", "r²SCAN single point with band energies, 4 runs (9 atoms, 144 k-points): from 9 s (bands at 15 k-points) to 13 s (bands at 60 k-points) on 4 vCPUs (AMD EPYC), summing to 40 s.", "r²SCAN+SOC single point with band energies, 22 runs (9 atoms, 98 k-points): from 10 s (bands at 4 k-points) to 1.9 min (bands at 98 k-points) on 16 vCPUs, summing to 20 min.", "Gaussian-process model of a hybrid's correction to the bands, 4 runs: 1 to 2 s each on 4 vCPUs (AMD EPYC), summing to 5 s.", "HSE06+SOC single point with band energies, 3 runs (9 atoms, 16 k-points, light settings): from 89 s (bands at 12 k-points) to 2.7 min (bands at 18 k-points) on 16 vCPUs (AMD EPYC), summing to 6.2 min.", "BoltzTraP2, band interpolation and Boltzmann transport, 4 runs (9 atoms, 10 bands): from 57 s (783 irreducible k-points) to 88 s (1,547 irreducible k-points) on 4 vCPUs (AMD EPYC), summing to 4.8 min.", "Together these used 7.3 vCPU-hours."]}}